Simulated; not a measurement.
{"formula": "LuIr3B2", "space_group": "P6/mmm", "property": "plasma frequency and Fermi velocity", "method": {"name": "r²SCAN", "program": "The DFT code and BoltzTraP2 26.3.1", "known_error": "In our tests on 28 metals, its plasma frequencies missed the measured ones by 13% in the median and were mostly too high, most of all in the magnets Fe and FeSn, at 1.7 and 2.6 times the measured."}, "notes": ["BoltzTraP2 interpolated the bands from 209 irreducible k-points. The sums over the Fermi surface are at 300 K, without spin–orbit coupling. The plasma frequency is Drude's, unscreened. All electrons are taken to have one mean free path λ, which isn't calculated. Correlations that make electrons heavier are left out."], "values": {"plasma_frequency_eV": 4.29, "rms_fermi_velocity_1e5_m_per_s": 5.83, "resistivity_times_mean_free_path_1e-16_ohm_m2": 16.6, "lowest_plasma_frequency_eV": 3.3, "highest_plasma_frequency_eV": 5.79, "resistivity_times_mean_free_path_along_best_axis_1e-16_ohm_m2": 9.77, "resistivity_times_mean_free_path_along_worst_axis_1e-16_ohm_m2": 25.5}, "structure": {"cell": {"a": 5.418, "c": 3.107}, "sites": [["Lu", "1a", 0, 0, 0], ["Ir", "3g", 0.5, 0, 0.5], ["B", "2c", "1/3", "2/3", 0]], "relaxed_in": "r²SCAN", "starting_structure": "a calculated one from the Materials Project"}, "ground_state": {"method": "r²SCAN", "program": "dft", "energy_above_hull_meV_per_atom": 14, "magnetic_order": "none"}, "notes_on_the_results": {"notes": ["The plasma frequency is 3.30 eV in the ab plane and 5.79 along c, with a root mean square of 4.29. On their own k-mesh, these sums have 0.27 states per eV and atom at the Fermi level.", "The resistivity times λ is 25.5 × 10⁻¹⁶ Ω m² in the ab plane and 9.77 along c, with a harmonic mean of 16.6."]}, "run_times": {"this_property": ["r²SCAN single point with band energies, 3 runs (6 atoms, 832 k-points): from 8 s (bands at 96 k-points) to 14 s (bands at 320 k-points) on 4 vCPUs (AMD EPYC), summing to 31 s.", "BoltzTraP2, band interpolation and Boltzmann transport, 2 runs (6 atoms, 5 bands): 8 s (96 irreducible k-points) and 9 s (209 irreducible k-points) on 4 vCPUs (Intel Xeon).", "Together these used 3.2 vCPU-minutes."]}}